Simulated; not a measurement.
{"formula": "BaPd3Al5", "space_group": "Cmcm", "property": "plasma frequency and Fermi velocity", "method": {"name": "r²SCAN", "program": "The DFT code and BoltzTraP2 26.3.1", "known_error": "In our tests on 28 metals, its plasma frequencies missed the measured ones by 13% in the median and were mostly too high, most of all in the magnets Fe and FeSn, at 1.7 and 2.6 times the measured."}, "notes": ["BoltzTraP2 interpolated the bands from 1926 irreducible k-points. The sums over the Fermi surface are at 300 K, without spin–orbit coupling. The plasma frequency is Drude's, unscreened. All electrons are taken to have one mean free path λ, which isn't calculated. Correlations that make electrons heavier are left out."], "structure": {"cell": {"a": 4.192, "b": 12.956, "c": 12.86}, "sites": [["Ba", "4c", 0, 0.1657, 0.25], ["Pd", "4c", 0, 0.8843, 0.25], ["Pd", "8f", 0, 0.391, 0.5352], ["Al", "4a", 0, 0, 0], ["Al", "8f", 0, 0.1993, 0.5594], ["Al", "8f", 0, 0.4427, 0.1488]], "relaxed_in": "r²SCAN", "starting_structure": "a calculated one from the Alexandria database"}, "values": {"plasma_frequency_eV": 4.21, "rms_fermi_velocity_1e5_m_per_s": 5.65, "resistivity_times_mean_free_path_1e-16_ohm_m2": 17.5, "lowest_plasma_frequency_eV": 2.54, "highest_plasma_frequency_eV": 5.63, "resistivity_times_mean_free_path_along_best_axis_1e-16_ohm_m2": 10.9, "resistivity_times_mean_free_path_along_worst_axis_1e-16_ohm_m2": 37.9}, "ground_state": {"method": "r²SCAN", "program": "dft", "energy_above_hull_meV_per_atom": 22, "magnetic_order": "none"}, "notes_on_the_results": {"notes": ["The plasma frequency is 5.63 eV along a, 3.89 along c and 2.54 along b, with a root mean square of 4.21. On their own k-mesh, these sums have 0.41 states per eV and atom at the Fermi level.", "The resistivity times λ is 10.9 × 10⁻¹⁶ Ω m² along a, 18.6 along c and 37.9 along b, with a harmonic mean of 17.5."]}, "run_times": {"this_property": ["r²SCAN single point with band energies, 11 runs (18 atoms, 180 k-points): from 12 s (bands at 54 k-points) to 49 s (bands at 795 k-points) on 16 vCPUs (AMD EPYC), summing to 5.4 min.", "BoltzTraP2, band interpolation and Boltzmann transport, 5 runs (18 atoms, 11 bands): from 4 s (54 irreducible k-points) to 25 s (1,926 irreducible k-points) on 4 vCPUs (AMD EPYC), summing to 48 s.", "Together these used 90 vCPU-minutes."]}}